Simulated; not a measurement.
{"series": "Responses to fields and strains: AlN with 8 Mg on cation sites and 8 X on cation sites, in a cell of 48 formula units, as a film at +2% strain", "what_changes": "the element X", "about": "These values are gathered from the members' own records, and the series may have further members that aren't given here. A pair of members is compared in the methods that have both. The methods disagree on it if two put it in opposite orders, each by more than any stated margin, and it's otherwise too close to tell if one is within that margin. Signs are counted likewise. A percentage is null where the mean size is within the margin. Agreement between methods doesn't show that they're right.", "quantities": [{"quantity": "the wurtzite phase's static permittivity along c", "methods_and_checks": ["DFT, for one domain at 0 K, from structures that the learned potential PET-MAD proposed. Each functional has its own relaxations. Against measurements, the static permittivity of stress-free cells in r²SCAN+rVV10 had errors of −35 to +15% (9 values) in AlN and its alloys."], "members": [{"member": "Ti", "r²SCAN+rVV10": 12.84, "r²SCAN": 12.79, "PBEsol": 14.0, "LDA": 13.85}, {"member": "Zr", "r²SCAN+rVV10": 14.28, "r²SCAN": 14.21, "PBEsol": 15.61, "LDA": 15.39}, {"member": "Hf", "r²SCAN+rVV10": 13.43, "r²SCAN": 13.32, "PBEsol": 14.61, "LDA": 14.48}, {"member": "Si", "r²SCAN+rVV10": 9.75, "r²SCAN": 9.77, "PBEsol": 10.51, "LDA": 10.23}], "agreement": {"margin": 0.05, "all methods": {"on_each_member's_sign": {"agree": 4, "disagree": 0}, "on_each_pair's_order": {"agree": 6, "disagree": 0}}, "r²SCAN against r²SCAN+rVV10": {"on_each_member's_sign": {"agree": 4, "disagree": 0}, "on_each_pair's_order": {"agree": 6, "disagree": 0}, "mean_difference": -0.0525, "mean_absolute_difference_as_percent_of_the_mean_size": 0.5, "mean_absolute_difference_in_changes_between_members_as_percent_of_their_mean_size": 2.9}, "PBEsol against r²SCAN+rVV10": {"on_each_member's_sign": {"agree": 4, "disagree": 0}, "on_each_pair's_order": {"agree": 6, "disagree": 0}, "mean_difference": 1.11, "mean_absolute_difference_as_percent_of_the_mean_size": 8.8, "mean_absolute_difference_in_changes_between_members_as_percent_of_their_mean_size": 12.2}, "LDA against r²SCAN+rVV10": {"on_each_member's_sign": {"agree": 4, "disagree": 0}, "on_each_pair's_order": {"agree": 6, "disagree": 0}, "mean_difference": 0.913, "mean_absolute_difference_as_percent_of_the_mean_size": 7.3, "mean_absolute_difference_in_changes_between_members_as_percent_of_their_mean_size": 13.6}}}, {"quantity": "the wurtzite phase's e33, in C/m²", "methods_and_checks": ["DFT, for one domain at 0 K, from structures that the learned potential PET-MAD proposed. Each functional has its own relaxations. Against measurements, the constants e of stress-free cells in r²SCAN+rVV10 had errors of −13 to +24% (14 values) in AlN and its alloys."], "members": [{"member": "Ti", "r²SCAN+rVV10": 2.63, "r²SCAN": 2.51, "PBEsol": 2.78, "LDA": 2.99}, {"member": "Zr", "r²SCAN+rVV10": 3.04, "r²SCAN": 2.95, "PBEsol": 3.26, "LDA": 3.38}, {"member": "Hf", "r²SCAN+rVV10": 3.1, "r²SCAN": 2.99, "PBEsol": 3.28, "LDA": 3.43}, {"member": "Si", "r²SCAN+rVV10": 1.86, "r²SCAN": 1.79, "PBEsol": 1.95, "LDA": 2.02}], "agreement": {"margin": 0.015, "all methods": {"on_each_member's_sign": {"agree": 4, "disagree": 0}, "on_each_pair's_order": {"agree": 6, "disagree": 0}}, "r²SCAN against r²SCAN+rVV10": {"on_each_member's_sign": {"agree": 4, "disagree": 0}, "on_each_pair's_order": {"agree": 6, "disagree": 0}, "mean_difference": -0.0975, "mean_absolute_difference_as_percent_of_the_mean_size": 3.7, "mean_absolute_difference_in_changes_between_members_as_percent_of_their_mean_size": 4.1}, "PBEsol against r²SCAN+rVV10": {"on_each_member's_sign": {"agree": 4, "disagree": 0}, "on_each_pair's_order": {"agree": 6, "disagree": 0}, "mean_difference": 0.16, "mean_absolute_difference_as_percent_of_the_mean_size": 6.0, "mean_absolute_difference_in_changes_between_members_as_percent_of_their_mean_size": 10.2}, "LDA against r²SCAN+rVV10": {"on_each_member's_sign": {"agree": 4, "disagree": 0}, "on_each_pair's_order": {"agree": 6, "disagree": 0}, "mean_difference": 0.298, "mean_absolute_difference_as_percent_of_the_mean_size": 11.2, "mean_absolute_difference_in_changes_between_members_as_percent_of_their_mean_size": 14.8}}}, {"quantity": "the wurtzite phase's d33 with its plane clamped, in pm/V", "methods_and_checks": ["DFT, for one domain at 0 K, from structures that the learned potential PET-MAD proposed. Each functional has its own relaxations. Against measurements, the constants d of stress-free cells in r²SCAN+rVV10 had errors of −22 to +28% (9 values) in AlN and its alloys."], "members": [{"member": "Ti", "r²SCAN+rVV10": 13.65, "r²SCAN": 12.74, "PBEsol": 16.53, "LDA": 17.87}, {"member": "Zr", "r²SCAN+rVV10": 16.48, "r²SCAN": 15.83, "PBEsol": 20.48, "LDA": 20.4}, {"member": "Hf", "r²SCAN+rVV10": 17.39, "r²SCAN": 16.52, "PBEsol": 21.11, "LDA": 21.44}, {"member": "Si", "r²SCAN+rVV10": 6.33, "r²SCAN": 6.11, "PBEsol": 7.3, "LDA": 7.26}], "agreement": {"margin": 0.05, "all methods": {"on_each_member's_sign": {"agree": 4, "disagree": 0}, "on_each_pair's_order": {"agree": 6, "disagree": 0}}, "r²SCAN against r²SCAN+rVV10": {"on_each_member's_sign": {"agree": 4, "disagree": 0}, "on_each_pair's_order": {"agree": 6, "disagree": 0}, "mean_difference": -0.663, "mean_absolute_difference_as_percent_of_the_mean_size": 4.9, "mean_absolute_difference_in_changes_between_members_as_percent_of_their_mean_size": 6.4}, "PBEsol against r²SCAN+rVV10": {"on_each_member's_sign": {"agree": 4, "disagree": 0}, "on_each_pair's_order": {"agree": 6, "disagree": 0}, "mean_difference": 2.89, "mean_absolute_difference_as_percent_of_the_mean_size": 21.5, "mean_absolute_difference_in_changes_between_members_as_percent_of_their_mean_size": 27.6}, "LDA against r²SCAN+rVV10": {"on_each_member's_sign": {"agree": 4, "disagree": 0}, "on_each_pair's_order": {"agree": 6, "disagree": 0}, "mean_difference": 3.28, "mean_absolute_difference_as_percent_of_the_mean_size": 24.4, "mean_absolute_difference_in_changes_between_members_as_percent_of_their_mean_size": 27.8}}}, {"quantity": "the wurtzite phase's thickness coupling kt², in %", "methods_and_checks": ["DFT, for one domain at 0 K, from structures that the learned potential PET-MAD proposed. Each functional has its own relaxations. Against measurements, the coupling of stress-free cells in r²SCAN+rVV10 had errors of −4 to +94% (7 values) in AlN and its alloys."], "members": [{"member": "Ti", "r²SCAN+rVV10": 24.0, "r²SCAN": 22.0, "PBEsol": 27.1, "LDA": 30.3}, {"member": "Zr", "r²SCAN+rVV10": 28.4, "r²SCAN": 27.0, "PBEsol": 32.6, "LDA": 33.6}, {"member": "Hf", "r²SCAN+rVV10": 31.2, "r²SCAN": 29.5, "PBEsol": 34.8, "LDA": 36.5}, {"member": "Si", "r²SCAN+rVV10": 12.0, "r²SCAN": 11.3, "PBEsol": 13.2, "LDA": 14.0}], "agreement": {"margin": 0.15, "all methods": {"on_each_member's_sign": {"agree": 4, "disagree": 0}, "on_each_pair's_order": {"agree": 6, "disagree": 0}}, "r²SCAN against r²SCAN+rVV10": {"on_each_member's_sign": {"agree": 4, "disagree": 0}, "on_each_pair's_order": {"agree": 6, "disagree": 0}, "mean_difference": -1.45, "mean_absolute_difference_as_percent_of_the_mean_size": 6.1, "mean_absolute_difference_in_changes_between_members_as_percent_of_their_mean_size": 6.8}, "PBEsol against r²SCAN+rVV10": {"on_each_member's_sign": {"agree": 4, "disagree": 0}, "on_each_pair's_order": {"agree": 6, "disagree": 0}, "mean_difference": 3.03, "mean_absolute_difference_as_percent_of_the_mean_size": 12.7, "mean_absolute_difference_in_changes_between_members_as_percent_of_their_mean_size": 15.3}, "LDA against r²SCAN+rVV10": {"on_each_member's_sign": {"agree": 4, "disagree": 0}, "on_each_pair's_order": {"agree": 6, "disagree": 0}, "mean_difference": 4.7, "mean_absolute_difference_as_percent_of_the_mean_size": 19.7, "mean_absolute_difference_in_changes_between_members_as_percent_of_their_mean_size": 21.0}}}, {"quantity": "the wurtzite phase's C33, in GPa", "methods_and_checks": ["DFT, for one domain at 0 K, from structures that the learned potential PET-MAD proposed. Each functional has its own relaxations. Against measurements, the stiffness of stress-free cells in r²SCAN+rVV10 had errors of −16 to +14% (19 values) in AlN and its alloys."], "members": [{"member": "Ti", "r²SCAN+rVV10": 192.0, "r²SCAN": 197.0, "PBEsol": 168.0, "LDA": 167.0}, {"member": "Zr", "r²SCAN+rVV10": 184.0, "r²SCAN": 186.0, "PBEsol": 159.0, "LDA": 166.0}, {"member": "Hf", "r²SCAN+rVV10": 178.0, "r²SCAN": 181.0, "PBEsol": 155.0, "LDA": 160.0}, {"member": "Si", "r²SCAN+rVV10": 293.0, "r²SCAN": 294.0, "PBEsol": 267.0, "LDA": 279.0}], "agreement": {"margin": 1.5, "all methods": {"on_each_member's_sign": {"agree": 4, "disagree": 0}, "on_each_pair's_order": {"agree": 5, "disagree": 0, "too_close_to_tell": 1}}, "r²SCAN against r²SCAN+rVV10": {"on_each_member's_sign": {"agree": 4, "disagree": 0}, "on_each_pair's_order": {"agree": 6, "disagree": 0}, "mean_difference": 2.75, "mean_absolute_difference_as_percent_of_the_mean_size": 1.3, "mean_absolute_difference_in_changes_between_members_as_percent_of_their_mean_size": 3.7}, "PBEsol against r²SCAN+rVV10": {"on_each_member's_sign": {"agree": 4, "disagree": 0}, "on_each_pair's_order": {"agree": 6, "disagree": 0}, "mean_difference": -24.5, "mean_absolute_difference_as_percent_of_the_mean_size": 11.6, "mean_absolute_difference_in_changes_between_members_as_percent_of_their_mean_size": 2.8}, "LDA against r²SCAN+rVV10": {"on_each_member's_sign": {"agree": 4, "disagree": 0}, "on_each_pair's_order": {"agree": 5, "disagree": 0, "too_close_to_tell": 1}, "mean_difference": -18.8, "mean_absolute_difference_as_percent_of_the_mean_size": 8.9, "mean_absolute_difference_in_changes_between_members_as_percent_of_their_mean_size": 9.3}}}]}